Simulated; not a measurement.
{"formula": "Nb2W3Mo", "space_group": "Imma", "property": "optical response and colour of a metal", "method": {"name": "r²SCAN", "program": "dft", "known_error": "In our tests on 21 metals, its reflectance near 633 nm missed the measured one by 4 percentage points in the median, but by 19 to 28 in copper, TiN and AuAl₂, and in an earlier test by 38 in VN."}, "notes": ["The spectrum is that of independent particles, without local fields or spin–orbit coupling. The free electrons' damping isn't calculated, but taken as 0.1 eV. The transitions between bands are smeared by 0.1 eV, and their lifetimes, which would smooth peaks and dips, are left out.", "A reflectance is a flat surface's at normal incidence, and the colour is that of its mirror reflection in daylight. They and ε are means over polarisations. The film is free-standing and has that mean ε, and the sunlight is AM1.5G. The sphere is far smaller than the wavelength, and a value for a range is a mean over photon energy.", "The lowest plasmon is taken as the first energy at which ε₁ rises through zero with an ε₂ under 2, or under 5 if that zero is sharp. The strongest peak of energy loss can lie far higher. Over 8 eV ε₁ often grazes zero, so the plasmon can be many eV wide, and another zero could have counted. Its energy hasn't been tested against measurement."], "values": {"unscreened_plasma_energy_of_free_electrons_eV": 7.32, "least_unscreened_plasma_energy_over_polarisations_eV": 7.15, "polarisation_of_plasmon_and_onset": "none, as they are those of the mean ε", "lowest_plasmon_eV": 14.86, "interband_onset_eV": null, "reflectance_percent": {"450 nm": 55, "550 nm": 56, "633 nm": 60, "650 nm": 61}, "permittivity_at_633_nm": {"ε1": -4.4, "ε2": 24}, "interband_ε2": {"0.5 eV": 39, "0.75 eV": 32, "1 eV": 29, "1.25 eV": 32, "1.5 eV": 30, "2 eV": 22, "3 eV": 21, "5 eV": 26}, "plasmonic_quality_−ε1/ε2_at_633_nm": 0.19, "colour_CIELAB": {"L*": 80, "a*": 3, "b*": 1, "C*": 3}, "sunlight_absorbed_by_an_opaque_piece_percent": 34, "daylight_through_a_10_nm_film_percent": 19, "width_of_hyperbolic_range_eV": 0.0, "absorption_of_a_small_sphere_in_water_um2_per_um3": {"400 to 700 nm": 11, "700 to 1350 nm": 4.1}, "mean_interband_ε2_from_800_to_2500_nm": 31}, "structure": {"cell": {"a": 4.532, "b": 6.411, "c": 13.596}, "sites": [["Nb", "4e", 0, 0.25, 0.1666], ["Nb", "4e", 0, 0.25, 0.5004], ["W", "4a", 0, 0, 0], ["W", "8h", 0, 0.0046, 0.6681], ["Mo", "4e", 0, 0.25, 0.8328]], "relaxed_in": "r²SCAN", "starting_structure": "a calculated one from the Alexandria database"}, "ground_state": {"method": "r²SCAN", "program": "dft", "energy_above_hull_meV_per_atom": 39, "magnetic_order": "none"}, "notes_on_the_results": {"notes": ["The free electrons' plasma energy is 7.32 eV (7.1 along a, 7.6 along b and 7.2 along c). The mean ε₁ first rises through zero at 2.31 eV, but with an ε₂ of 22 that is too damped to count as a plasmon. The lowest zero that is sharp, or has little loss, is the plasmon at 14.86 eV.", "Up to 8 eV, the mean ε₂ of the transitions between bands has a local peak of 26 at 5.0 eV. It is already over 1 at 0.3 eV, the lowest energy that is looked at, so no onset is given. A clear window, in which it stays under 1 just above the plasmon, is looked for only where the plasmon lies under 5 eV.", "The absorption of a small sphere of it in water has no strong, clear peak between 0.5 and 5 eV. The sphere's plasmon needs ε₁ near −3.5 and a small ε₂.", "From 2.86 eV to 2.96 eV, ε₁ is negative for one polarisation and positive for another, and that is the widest of several such stretches. But to count as hyperbolic it has to be larger in size than ε₂ in both, and no such range is 0.05 eV wide. Within that stretch it comes nearest at 2.89 eV, where ε is 0.27 + 22i along a, −0.40 + 22i along b and 0.32 + 22i along c."]}, "run_times": {"this_property": ["r²SCAN single point with independent-particle optics (12 atoms, 320 k-points, 160-point k-mesh for the optics, 204 bands, k·p interpolation between the k-points): 5.7 min on 4 vCPUs (AMD EPYC)."]}}